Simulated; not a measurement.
{"formula": "Rb2Mg(H2P2O7)2·2H2O", "space_group": "P-1", "property": "electric field gradients and quadrupole couplings", "method": {"name": "r²SCAN", "program": "dft", "known_error": "In our tests on 74 crystals, 83 quadrupole couplings of various elements lay typically 10% from the measured ones, and within 25% four times in five, though small ones can be far off."}, "notes": ["The gradients are for atoms at rest. Vzz is the tensor's principal value of largest size. A coupling is the size of eQVzz/h, for the isotope's tabulated quadrupole moment Q (Stone, IAEA, INDC(NDS)-0833, 2021). A site's number counts its element's sites in the structure's order.", "Our tests had no ²H. Where water or a CH₃, NH₃ or NH₄ group turns, a measured coupling is an average, and can be far smaller.", "The remaining notes are on the crystal's structure and ground state.", "The gap in r²SCAN is typically 20 to 30% too narrow, by our tests."], "caution": "Some of these results are doubtful; see the notes after them.", "values": {"sites": {"Rb": {"Vzz_1e21_V_per_m2": -3.51, "asymmetry": 0.46, "isotope": "87Rb", "quadrupole_coupling_size_MHz": 11.3, "highest_NQR_line_MHz": 5.86}, "Mg": {"Vzz_1e21_V_per_m2": -0.31, "asymmetry": 0.84, "Vzz_axis": "at 23° to its shortest bond (to O)", "isotope": "25Mg", "quadrupole_coupling_size_MHz": 1.48, "highest_NQR_line_MHz": 0.401}, "H1": {"Vzz_1e21_V_per_m2": 3.43, "asymmetry": 0.13, "isotope": "2H", "quadrupole_coupling_size_MHz": 0.237, "highest_NQR_line_MHz": 0.186}, "H2": {"Vzz_1e21_V_per_m2": 3.44, "asymmetry": 0.13, "isotope": "2H", "quadrupole_coupling_size_MHz": 0.238, "highest_NQR_line_MHz": 0.186}, "H3": {"Vzz_1e21_V_per_m2": 2.01, "asymmetry": 0.17, "isotope": "2H", "quadrupole_coupling_size_MHz": 0.139, "highest_NQR_line_MHz": 0.11}, "H4": {"Vzz_1e21_V_per_m2": 2.12, "asymmetry": 0.16, "isotope": "2H", "quadrupole_coupling_size_MHz": 0.146, "highest_NQR_line_MHz": 0.115}, "P1": {"Vzz_1e21_V_per_m2": 5.31, "asymmetry": 0.99}, "P2": {"Vzz_1e21_V_per_m2": 5.66, "asymmetry": 0.78}, "O1": {"Vzz_1e21_V_per_m2": -13.6, "asymmetry": 0.78, "isotope": "17O", "quadrupole_coupling_size_MHz": 8.43, "highest_NQR_line_MHz": 2.31}, "O2": {"Vzz_1e21_V_per_m2": 12.5, "asymmetry": 0.58, "isotope": "17O", "quadrupole_coupling_size_MHz": 7.76, "highest_NQR_line_MHz": 2.2}, "O3": {"Vzz_1e21_V_per_m2": 8.2, "asymmetry": 0.17, "isotope": "17O", "quadrupole_coupling_size_MHz": 5.07, "highest_NQR_line_MHz": 1.51}, "O4": {"Vzz_1e21_V_per_m2": 8.29, "asymmetry": 0.18, "isotope": "17O", "quadrupole_coupling_size_MHz": 5.13, "highest_NQR_line_MHz": 1.53}, "O5": {"Vzz_1e21_V_per_m2": 8.21, "asymmetry": 0.32, "isotope": "17O", "quadrupole_coupling_size_MHz": 5.08, "highest_NQR_line_MHz": 1.5}, "O6": {"Vzz_1e21_V_per_m2": 10.9, "asymmetry": 0.78, "isotope": "17O", "quadrupole_coupling_size_MHz": 6.72, "highest_NQR_line_MHz": 1.84}, "O7": {"Vzz_1e21_V_per_m2": 8.28, "asymmetry": 0.37, "isotope": "17O", "quadrupole_coupling_size_MHz": 5.12, "highest_NQR_line_MHz": 1.5}, "O8": {"Vzz_1e21_V_per_m2": 11.3, "asymmetry": 0.83, "isotope": "17O", "quadrupole_coupling_size_MHz": 6.97, "highest_NQR_line_MHz": 1.9}}}, "structure": {"cell": {"a": 6.925, "b": 7.403, "c": 7.76, "alpha": 81.58, "beta": 70.35, "gamma": 85.1}, "sites": [["Rb", "2i", 0.3979, 0.7763, 0.2114], ["Mg", "1a", 0, 0, 0], ["H", "2i", 0.1233, 0.1852, 0.6459], ["H", "2i", 0.121, 0.3185, 0.7877], ["H", "2i", 0.2411, 0.4611, 0.0389], ["H", "2i", 0.4231, 0.2338, 0.4165], ["P", "2i", 0.1548, 0.2328, 0.2563], ["P", "2i", 0.2618, 0.6919, 0.7456], ["O", "2i", 0.0626, 0.2073, 0.7749], ["O", "2i", 0.087, 0.7273, 0.6473], ["O", "2i", 0.1857, 0.1136, 0.1078], ["O", "2i", 0.2339, 0.1564, 0.411], ["O", "2i", 0.2418, 0.4983, 0.842], ["O", "2i", 0.2504, 0.4231, 0.1686], ["O", "2i", 0.2469, 0.8373, 0.8654], ["O", "2i", 0.4551, 0.7088, 0.5689]], "relaxed_in": "r²SCAN", "starting_structure": "a calculated one from the Materials Project"}, "ground_state": {"method": "r²SCAN", "program": "dft", "energy_above_hull_meV_per_atom": 0, "magnetic_order": "none"}, "notes_on_the_results": {"notes": ["Where the asymmetry is near 1, Vzz's sign and axis say little."]}, "run_times": {"this_property": ["r²SCAN single point with electric field gradients (31 atoms, 120 k-points): 14 s on 16 vCPUs (AMD EPYC)."]}}